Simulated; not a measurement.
{"formula": "MgCdTe2", "space_group": "Pmn2_1", "property": "point defect", "of": {"defect": "interstitial H"}, "method": {"name": "DD-RSH-CAM supercell at one k-point, with the atoms held where r²SCAN+rVV10 left them after a search in PBEsol, and corrected for its size", "program": "VASP 6.6.1, with our DFT code for the band gap and the permittivities, and pydefect 0.10.1 for the correction", "known_error": "Hydrogen's levels were 0.13 eV from measured ones on average in eight semiconductors."}, "notes": ["Charges from +1 to −1 were calculated, in a supercell of 48 atoms whose images lie 10.9 Å apart. There, at one mean-value k-point, away from Γ, VASP relaxed twelve defect structures with PBEsol, and then, with r²SCAN+rVV10, the best at each charge that the defect held. A relaxation stops, often at its first step in the second functional, once it is predicted to gain under 4 meV more in the first or 8 meV in the second, and that gain is counted. One that runs out of steps may have up to 50 meV left. The size correction (after Kumagai and Oba) uses a static permittivity of 8.4 to 8.8 by axis.", "VASP then ran DD-RSH-CAM on four of the defect's structures and on the perfect cell, with the atoms held. Those are the states that were stable in r²SCAN or might become so, and the hybrid hasn't tested any other charge. The valence-band top is the perfect cell's highest level, moved by r²SCAN's step from its k-point to the true top, and the gap of 2.9 eV is DD-RSH-CAM's by our DFT code. These values leave out spin–orbit coupling, which narrows the ground state's gap by 0.22 eV. DD-RSH-CAM's share of exact exchange falls from 100% at short range to 17% at long range, which is the inverse of the crystal's electronic permittivity, and is half way between at 0.4 Å.", "Only its likeliest places were calculated, so a lower one may have been missed. Only the nearest neighbours are listed, so longer bonds may be left out.", "The remaining notes are on the crystal's structure and ground state.", "The gap in r²SCAN+rVV10 is typically 20 to 30% too narrow, by our tests.", "With spin–orbit coupling a gap in r²SCAN+rVV10 is usually too narrow, so it needn't be nearer the real one than the gap without."], "caution": "Some of these results are doubtful; see the notes after them.", "values": {"host_band_gap_eV": 2.91, "stable_charges": [1, -1], "transition_levels": [{"charges": "+1/-1", "above_valence_band_eV": 1.52, "below_conduction_band_eV": 1.39}]}, "structure": {"cell": {"a": 4.587, "b": 7.908, "c": 7.498}, "sites": [["Mg", "2a", 0, 0.0815, 0], ["Cd", "2a", 0, 0.4142, 0.4996], ["Te", "2a", 0, 0.0777, 0.372], ["Te", "2a", 0, 0.4134, 0.8768]], "relaxed_in": "r²SCAN+rVV10", "starting_structure": "a calculated one from the Alexandria database"}, "ground_state": {"method": "r²SCAN+rVV10", "program": "our DFT code", "energy_above_hull_meV_per_atom": 3, "magnetic_order": "none"}, "notes_on_the_results": {"notes": ["As the Fermi level rises through the gap, the defect's charge goes from +1 to −1. (+1/−1) lies 1.52 eV above the valence-band top and 1.39 eV below the conduction-band bottom. It takes more than one electron at once (negative U), and there the charge 0 lies 0.63 eV higher.", "Counting from the valence-band top, the study from r²SCAN+rVV10's energies, in HSE06's gap of 2.4 eV, has (+1/−1) at 1.17 eV. That puts (+1/−1) 1.19 eV below HSE06's conduction-band bottom.", "At a charge of +1, it has 1 Te at 1.69 Å, and one Cd atom has moved 0.7 Å away from it. At a charge of −1, it has 2 Mg at 1.85 to 1.88 Å, and 2 Mg atoms have moved 0.7 Å towards it.", "Another form of this crystal is 1 meV per atom lower, so this one may be unstable to a distortion that this supercell can't hold."]}, "run_times": {"this_property": ["Our DFT code, r²SCAN DFPT permittivity and Born charges with their ground state (8 atoms, 54 k-points, further k-points of its own for the field's response): 40 s on 16 vCPUs (AMD EPYC).", "Our DFT code, RPA@r²SCAN dielectric matrix at one q-point with its ground state (8 atoms, 2 k-points, 1,135 empty bands, 150 eV screening cutoff): 23 s on 16 vCPUs (AMD EPYC).", "Our DFT code, DD-RSH-CAM single point (8 atoms, 45 k-points): 58 s on 16 vCPUs (AMD EPYC).", "Our DFT code, DD-RSH-CAM's screened stand-in single point with band energies (8 atoms, 45 k-points, bands at 2 k-points): 79 s on 16 vCPUs (AMD EPYC).", "Our DFT code, r²SCAN single point, 2 runs (8 atoms): 7 s (45 k-points) and 14 s (144 k-points) on 4 vCPUs (AMD EPYC).", "Our DFT code, r²SCAN single point with band energies, 2 runs (8 atoms, 45 k-points): 6 s (bands at 4 k-points) and 11 s (bands at 48 k-points) on 4 vCPUs (AMD EPYC).", "Our DFT code, HSE06 single point with band energies (8 atoms, 45 k-points, bands at 2 k-points): 65 s on 16 vCPUs (AMD EPYC).", "Our DFT code, r²SCAN single point with band energies (8 atoms, 72 k-points, bands at 4 k-points): 13 s on 4 vCPUs (AMD EPYC).", "Our DFT code, r²SCAN DFPT Γ-point phonons, permittivity and Born charges with their ground state (8 atoms, 54 k-points, further k-points of its own for the field's response): 58 s on 16 vCPUs (AMD EPYC).", "pydefect, finite-size charge corrections, 23 runs: 2 to 5 s each on 4 vCPUs (AMD EPYC), summing to 60 s.", "Its runs, timed or not, include those on the perfect crystal, and the semilocal search for the defect's structures."]}}